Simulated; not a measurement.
{"material": "amorphous Zn₅₀Ge₂₆Si₂₄ oxide", "nominal_atomic_percent": {"Ge": 10.4, "O": 60.0, "Si": 9.6, "Zn": 20.0}, "how_its_cells_were_made": "The learned potential PET-MAD-S 1.6 cooled 6 melts of about 100 atoms (starting temperature 3600 to 4100 K) at 80 to 89 K/ps, with its pressure corrected to DFT's, to 45% of their starting temperature, and then to 300 K in a few ps. VASP, in r²SCAN+rVV10 without spin, then relaxed each glass's atoms and volume at 0 K. Springs kept the hot anions from pairing. So fast a quench leaves more disorder than a real glass has, and the composition may really crystallise or unmix.", "cell": "Number 5 of 6. One cell's values scatter about the glass's.", "atoms_in_the_cell": {"Ge": 10, "O": 60, "Si": 10, "Zn": 20}, "structure": {"method": "A learned potential's quench, last relaxed in r²SCAN+rVV10 by our DFT code.", "cubic_cell_side_angstrom": 10.793, "positions_angstrom": {"Ge": [[1.35, 4.57, 9.12], [1.65, 4.71, 5.89], [3.09, 10.18, 6.26], [7.3, 8.79, 4.97], [3.84, 7.55, 1.69], [1.07, 8.27, 0.4], [8.32, 7.32, 7.49], [2.56, 1.71, 8.4], [5.22, 1.36, 0.95], [10.3, 4.3, 3.65]], "O": [[2.81, 5.14, 9.91], [8.7, 2.9, 10.54], [9.21, 6.2, 6.5], [10.32, 7.57, 0.82], [10.68, 4.95, 9.95], [9.25, 8.63, 8.1], [5.69, 1.48, 6.82], [10.29, 0.17, 3.67], [6.94, 7.89, 6.49], [4.11, 6.77, 8.25], [7.33, 6.34, 8.6], [10.33, 6.12, 3.41], [6.3, 9.48, 3.77], [4.1, 2.46, 8.68], [5.91, 2.99, 1.43], [2.12, 6.26, 5.18], [1.32, 2.93, 8.48], [4.2, 9.22, 1.63], [2.16, 8.91, 6.99], [1.49, 5.46, 7.54], [4.47, 7.09, 3.25], [0.1, 9.35, 9.93], [6.71, 2.33, 9.07], [0.13, 4.0, 5.45], [4.89, 2.83, 4.12], [5.89, 4.97, 3.01], [9.12, 0.99, 8.69], [8.67, 4.26, 4.48], [10.52, 1.18, 1.21], [7.39, 10.41, 5.98], [7.1, 7.07, 4.01], [5.71, 4.06, 7.3], [2.1, 7.23, 1.76], [5.19, 5.92, 5.45], [6.45, 0.34, 0.15], [5.35, 0.74, 2.56], [2.91, 3.53, 5.82], [4.66, 9.45, 9.69], [4.56, 6.77, 0.19], [10.55, 10.21, 6.25], [2.26, 7.74, 9.93], [6.68, 10.36, 8.39], [0.87, 8.93, 4.07], [7.92, 5.66, 0.44], [3.07, 10.55, 4.53], [8.24, 1.48, 2.59], [9.05, 8.7, 4.63], [7.19, 8.72, 10.39], [2.68, 1.03, 6.73], [1.2, 4.02, 3.12], [1.63, 9.83, 1.11], [1.56, 3.07, 0.59], [8.76, 3.62, 8.1], [4.8, 9.8, 6.51], [9.58, 4.04, 2.0], [8.81, 9.95, 1.67], [3.67, 1.32, 0.29], [2.23, 1.67, 2.9], [1.97, 0.3, 9.22], [3.56, 3.88, 2.12]], "Si": [[3.44, 6.63, 9.73], [6.17, 9.89, 9.88], [2.1, 3.1, 2.09], [6.08, 10.7, 6.93], [5.03, 3.63, 2.71], [5.55, 2.62, 7.99], [8.36, 2.34, 9.05], [10.38, 9.67, 4.72], [5.68, 6.28, 3.95], [9.48, 0.53, 2.24]], "Zn": [[4.79, 4.01, 5.61], [8.89, 10.49, 7.36], [0.49, 9.33, 8.01], [5.74, 6.07, 7.38], [9.11, 4.16, 6.36], [3.11, 1.94, 4.63], [9.52, 5.98, 1.45], [0.63, 0.38, 10.58], [9.1, 8.96, 10.76], [1.6, 10.58, 2.94], [4.5, 10.02, 3.37], [1.24, 7.07, 3.61], [10.5, 3.17, 0.46], [7.89, 3.14, 1.58], [8.79, 6.33, 4.59], [8.71, 4.98, 9.59], [7.06, 10.6, 2.35], [3.31, 10.24, 10.76], [6.66, 6.87, 10.54], [2.72, 7.07, 6.87]]}}, "density": {"method": "The volume that VASP's r²SCAN+rVV10 gave after the learned potential's quench.", "known_error": "It was 4% from the measured density (root mean square) in 45 oxide glasses and dense films.", "g_per_cm3": 4.32}, "thermal_conductivity": {"method": "Calculated by the harmonic theory of Allen and Feldman, in r²SCAN+rVV10 without spin, by our plane-wave PAW DFT code. That relaxed the cell's atoms again at its volume, to 0.003 eV/Å, and found its force constants by perturbation theory, at 500 eV and Γ. They were interpolated to 4×4×4 wavevectors, with the long-ranged forces of the Born charges. A mode's diffusivity sums its couplings to the others by the heat flux, and we gave that sum's delta function a Gaussian's standard deviation of 1.2 meV, which is four spacings of the lower half of the modes. The modes have Bose–Einstein statistics, and the structure is frozen at every temperature. Anharmonicity, the long free paths of sound waves, any electrons' heat and a film's interfaces are left out.", "known_error": "It usually reads low, and it failed its check on films. For about 55 bulk oxide glasses at room temperature, it gave a median 0.8 of the measured value, and 0.65 to 1.1 for eight in ten. About a quarter of those were measured as diffusivities, which we multiplied by our own heat capacities. For 19 oxide and nitride films the median was 0.8 too, but that range was 0.5 to 1.6, and it predicted the changes between one laboratory's films no better than assuming none. In–Zn and In–Ga–Zn oxides read 0.45 to 0.75, and no oxide of Hf or Zr could be checked. Other temperatures are nearly unchecked, and the cold values can be much lower still, as Si₃N₄'s was at 100 K.", "at_300_k_w_per_m_k": 0.664, "along_x_y_and_z_at_300_k_w_per_m_k": [0.671, 0.636, 0.686], "by_temperature_w_per_m_k": {"100 K": 0.39, "150 K": 0.505, "200 K": 0.579, "250 K": 0.629, "300 K": 0.664, "400 K": 0.71, "500 K": 0.736, "600 K": 0.753}}, "dielectric_response": {"method": "Perturbation theory in r²SCAN+rVV10 by our DFT code, on a shifted 2×2×2 mesh, with the ions' part from the harmonic modes at Γ. One soft mode can dominate that part in a cell.", "known_error": "These weren't themselves checked against measurements. In 356 oxide cells both constants were a median 2% above those of a method in VASP, whose static constant erred by about 25% against measured oxides. That one was 1.6 to 1.8 times too high for five of nine films with much La or Zr, and only 0.4 to 0.6 of the four highest measured constants, those of Nb₂O₅, SrTa₂O₆, LaLuO₃ and a bismuth borate.", "electronic_dielectric_constant": 3.13, "static_dielectric_constant": 8.61, "mean_born_charges_e": {"Ge": 3.32, "O": -1.8, "Si": 3.26, "Zn": 2.11}}, "run_times": ["r²SCAN+rVV10 relaxation, perturbation theory with a field and Allen–Feldman sums in our DFT code (100 atoms): 661 s on 16 vCPUs (AMD EPYC)."]}